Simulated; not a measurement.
{"formula": "Ba5Ru2O9Cl2", "space_group": "P6_3/mmc", "property": "magnetic ordering temperature, exchange couplings and magnons", "method": {"name": "r²SCAN linear response, with a classical Monte Carlo", "program": "The DFT code and UppASD 6.0.2"}, "notes": ["These values belong to the calculated collinear order, which may well not be the real one, and another order would have others.", "The spins are turned slightly, with all the electrons free to relax, and the energy is mapped on E = −Σ J e·e over pairs of unit vectors, so a positive J favours parallel spins.", "The model leaves out anisotropy, which can hold a collinear order against a small gain.", "The Curie–Weiss temperature is much rougher than an ordering temperature, and can have the wrong sign where couplings compete.", "A coupling's neighbours are the number of such pairs that an atom of its first site has, on average.", "With the same couplings, quantum spins S would have mean-field and Curie–Weiss temperatures (S + 1)/S times as large as these classical ones.", "An element's sites are numbered as they come in the structure.", "The remaining notes are on the crystal's structure and ground state.", "A non-collinear magnetic order, of which none was calculated, may be lower.", "r²SCAN can choose the wrong magnetic order, or give one to a crystal that really has none."], "caution": "Some of these results are doubtful; see the notes after them.", "structure": {"cell": {"a": 5.833, "c": 25.083}, "sites": [["Ba", "2c", "1/3", "2/3", 0.25], ["Ba", "4f", "1/3", "2/3", 0.0828], ["Ba", "4f", "1/3", "2/3", 0.6709], ["Ru", "4e", 0, 0, 0.1941], ["O", "6h", 0.8491, 0.6982, 0.25], ["O", "12k", 0.1599, 0.3198, 0.1562], ["Cl", "4f", "1/3", "2/3", 0.5458]], "relaxed_in": "r²SCAN", "starting_structure": "a measured one from the Crystallography Open Database"}, "values": {"neel_temperature_K": null, "mean_field_temperature_K": null, "curie_weiss_temperature_K": -109, "model_keeps_the_order": false, "magnon_bandwidth_meV": null, "mean_spins_with_what_they_induce_μB": {"Ru": 2.91}, "chief_couplings": [{"pair": "Ru–Ru", "distance_Å": 2.81, "neighbours": 1, "spins": "opposed", "J_meV": -14.2}, {"pair": "Ru–Ru", "distance_Å": 5.83, "neighbours": 6, "spins": "67% opposed", "J_meV": -2.3}, {"pair": "Ru–Ru", "distance_Å": 6.47, "neighbours": 2, "spins": "opposed", "J_meV": -0.12}, {"pair": "Ru–Ru", "distance_Å": 6.47, "neighbours": 4, "spins": "parallel", "J_meV": -0.04}]}, "ground_state": {"method": "r²SCAN", "program": "dft", "energy_above_hull_meV_per_atom": 0, "magnetic_order": "antiferromagnetic"}, "notes_on_the_results": {"notes": ["In this calculation it is an insulator. The moment on O2 (0.25 μB) counts as induced, and not as a spin. Induced moments are by Hirshfeld's partitioning.", "All of one atom's couplings add up to: Ru +18.4 meV. In such a sum each counts as positive where it favours this order. The model fades them out between 7 and 14 Å, and each sum is of the faded ones, though the chief couplings are given whole. In the model, parallel spins lie 23 meV per spin above this order, with the structure held.", "Cooled in UppASD, the model ends in a spiral or canted state, 1.0 meV per spin below this order. That gain is 10.1% of the cooled state's energy. In that state the Ru–Ru pairs at 5.83 Å that are parallel in this order have a mean cosine of −0.50, and the Ru–Ru pairs at 5.83 Å that are opposed in this order have a mean cosine of −0.50.", "In a classical Monte Carlo (UppASD) the cooled state orders at 15 K, against 80 K in mean field. Since that state isn't the collinear order that was calculated, neither of its temperatures is given as a value. Couplings from small turns may not hold so far from the calculated order, so they suggest only that turning some spins would lower it. In one direction its order has next to no stiffness, since its layers or chains are hardly coupled or since couplings cancel, and a lone layer or chain of such spins never quite orders. So the Monte Carlo's figure is only an estimate: the temperature at which the order spreads across the finite sample that was simulated, or across one of its layers. Whether and where the real crystal orders would depend on its anisotropy and on quantum fluctuations, which are left out.", "The response is on a k-mesh of 18 points, with a smearing of 0.05 eV.", "The remaining notes are on the crystal's structure and ground state.", "Without a U, the gap in r²SCAN of a compound with moments on an open d shell can be several times too narrow.", "The ground state leaves out spin–orbit coupling, which is strong on Ru, and can change or remove the moments, and with them the order and any gap."]}, "run_times": {"this_property": ["r²SCAN single point (72 atoms, 12 k-points, spin-polarised, light settings): 26 s on 16 vCPUs (AMD EPYC).", "r²SCAN single point with exchange couplings (72 atoms, 18 k-points, spin-polarised): 14 min on 60 vCPUs (Intel Xeon).", "UppASD, classical Heisenberg Monte Carlo temperature scan with the model's ground state (8 spins and 232 couplings per cell, supercells of some thousands of spins): 3.5 min on 2 vCPUs (AMD EPYC).", "Together these used 14 vCPU-hours."]}}